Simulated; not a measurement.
{"material": "amorphous SiO₂/largely crystalline HfO₂ with an oxide layer of 50% Ba and 50% Ga", "family": "dipole layers between amorphous silica and largely crystalline hafnia", "design": {"dopant": "Ga", "codopant": "Ba", "share": 50}, "added_cations_1e14_per_cm2": {"Ba": 3.63, "Ga": 3.63}, "method": "Learned potentials made this structure. NEP89 quenched the two films, and PET-MAD relaxed them, and then, with every mass set to 25 u, melted the middle of the stack at 5000 K, held it at 3200 K for 4.5 ps, cooled it to 1400 K in 9 ps and then to 100 K, and relaxed it. r²SCAN at 500 eV (PAW, Γ point, dipole correction) then relaxed it for up to 12 steps, towards 0.12 eV/Å. Atoms tagged 0 stayed where the potentials put them, and those tagged 2 moved as one body. The undoped stacks' and crystalline oxides' values were calculated beforehand in the DFT code, with the same PAW files. A threshold shift is the vacuum step of a blank, which is the same stack with a layer of HfO₂, less this stack's.", "check_against_measurements": "This method missed its check: for six elements, differences between mean shifts were 0.32 V off, where 0.25 was allowed and predicting no change gives 0.44. That supports a large change's direction, and not its size. The other quantities are unchecked. No measured shift was compared for Ba. No measured shift was compared for Ga.", "limits": "There is no silicon channel, gate metal or fixed charge, and the layer was put at the interface by hand. The potentials have no explicit long-range electrostatics. PET-MAD's energies favour large dipoles more than r²SCAN's do, so it probably exaggerates differences between layers. The slab's free faces can set its gap. The melt's height is fixed by an assumed volume for each oxide, which the added thickness mostly repeats.", "note": "This is one small glass. Its step scatters from glass to glass by 0.6 to 1.2 V, depending on the layer, so only the mean of many is a prediction. A state's shares are as the DFT code divides it among the atoms, and another division would give other shares.", "zero_of_the_shifts": "The blank only adds HfO₂ to HfO₂, which should shift nothing, yet its vacuum step lies 0.26 ± 0.05 V from that of the stack with no layer, for an unknown cause. So the zero of these shifts is unsure by about that much, and those from the blank were mostly more negative than the measured ones.", "threshold_shift_of_all_cells_V": {"mean": -0.695, "standard_error": 0.082, "cells": 128, "mean_from_the_stack_with_no_layer": -0.43}, "r2SCAN": {"vacuum_step_hafnia_less_silica_eV": -1.667, "slab_gap_eV": 3.961, "highest_filled_state_shares": {"O": 0.96, "Si": 0.02, "Hf": 0.0, "Ga": 0.02, "Ba": 0.0}, "lowest_empty_state_shares": {"O": 0.42, "Si": 0.0, "Hf": 0.58, "Ga": 0.0, "Ba": 0.0}, "threshold_shift_V": 0.108, "largest_force_left_eV_per_angstrom": 0.097, "dopants": {"Ba": {"effective_coordination_number": 5.16, "oxygen_bond_angstrom": 2.694, "share_of_its_oxygens_on_Si": 0.42, "share_of_its_oxygens_on_Hf": 0.58}, "Ga": {"effective_coordination_number": 3.78, "oxygen_bond_angstrom": 1.838, "share_of_its_oxygens_on_Si": 0.71, "share_of_its_oxygens_on_Hf": 0.29}}, "Si_O_Si_bridges": 40, "oxygens_on_one_Si": 16, "O_O_bonds": 0}, "structure_from_the_learned_potentials": {"cell_angstrom": [10.5, 10.5, 29.0], "elements": "O O Si O O O O Si Si O O Si O O O Si O O Si Si Si O O Si O O O Si O O Si Si O O O O O Si Si O O O Si Si O O Si O O Si O O O O O O O O O Si O Si Si O O O O Si Si O O Si O Hf O Hf O Hf Hf O O Hf Hf O O O O Hf O O O O O O O Hf O Hf O Hf O Hf O O Hf O O Hf O O O Hf O Hf O O O O O Hf O O O Hf O O O O Hf Hf O Hf Hf Hf O O O Hf O O O O O Hf Ga O O Ba Ga Ba O O O O Ba O O Ga Ba O O Ga", "tags": "011101000101001110010010000011001100010010101110111010100001101011110111112211121121222211222112111112122111222222221111121112121221121222211222111111111111111111", "positions_angstrom": [[2.293, 9.936, 7.109], [7.448, 0.34, 10.304], [4.602, 7.386, 11.375], [5.98, 5.741, 15.085], [10.026, 10.475, 7.314], [0.283, 6.406, 9.758], [7.614, 9.796, 6.005], [3.198, 8.731, 6.515], [0.568, 2.601, 8.582], [2.294, 0.532, 11.026], [9.346, 1.275, 5.217], [3.835, 10.445, 11.496], [1.461, 1.271, 8.59], [9.196, 4.045, 5.349], [3.193, 5.097, 14.635], [6.608, 6.248, 9.663], [1.543, 3.636, 9.331], [6.15, 9.936, 8.161], [1.002, 10.329, 8.009], [5.882, 7.185, 14.301], [3.392, 6.002, 7.391], [3.493, 7.612, 7.667], [0.954, 2.742, 12.049], [0.441, 7.893, 5.714], [5.853, 1.203, 6.199], [0.282, 7.858, 7.356], [1.754, 5.787, 7.457], [6.083, 5.442, 6.656], [8.174, 6.389, 9.945], [4.824, 0.425, 10.302], [0.398, 6.431, 8.166], [9.341, 2.633, 6.138], [5.886, 4.89, 10.215], [3.845, 3.453, 10.851], [2.081, 8.043, 5.442], [0.166, 2.857, 7.04], [4.703, 9.292, 6.033], [4.254, 4.769, 9.996], [6.062, 10.117, 6.544], [10.09, 9.16, 5.133], [6.188, 8.598, 17.613], [6.029, 2.026, 8.66], [5.102, 9.144, 16.522], [9.2, 10.286, 5.909], [0.911, 9.446, 9.394], [9.752, 2.479, 9.521], [0.934, 10.042, 10.891], [9.614, 5.577, 7.571], [9.999, 0.195, 11.22], [1.832, 5.996, 14.67], [8.42, 2.104, 12.072], [6.267, 6.156, 8.099], [3.705, 6.169, 10.726], [4.55, 5.86, 6.19], [4.118, 0.661, 12.879], [10.116, 6.56, 5.202], [7.469, 5.895, 5.883], [5.995, 3.833, 6.66], [8.076, 2.392, 7.118], [6.134, 0.547, 9.37], [3.842, 8.814, 11.445], [9.087, 5.544, 5.994], [8.452, 0.561, 11.563], [3.85, 4.76, 8.361], [1.211, 8.97, 12.048], [9.718, 7.315, 11.923], [5.896, 7.523, 10.387], [0.462, 7.796, 12.856], [6.465, 2.39, 7.142], [7.416, 7.689, 14.218], [1.591, 6.701, 13.21], [9.528, 6.164, 10.793], [6.309, 4.383, 20.269], [8.058, 0.359, 19.731], [4.633, 0.518, 21.857], [8.125, 1.78, 23.436], [0.542, 0.278, 17.625], [0.287, 6.47, 19.944], [10.001, 8.964, 17.034], [6.371, 2.931, 23.865], [9.86, 4.604, 20.139], [4.756, 8.787, 19.414], [9.871, 4.365, 22.334], [9.259, 2.119, 18.808], [4.632, 5.767, 21.852], [9.878, 0.489, 23.81], [1.122, 0.523, 21.853], [4.627, 7.027, 23.433], [4.774, 3.008, 15.861], [4.619, 3.218, 18.552], [9.881, 8.18, 23.863], [8.128, 8.496, 22.05], [4.63, 8.494, 22.045], [6.492, 9.646, 20.225], [0.969, 8.372, 18.532], [4.626, 1.78, 23.436], [8.546, 9.922, 18.035], [4.583, 5.33, 19.517], [3.763, 8.842, 17.477], [5.617, 1.851, 17.354], [6.851, 1.97, 19.304], [1.123, 1.78, 23.435], [8.848, 7.401, 16.794], [1.122, 3.247, 22.044], [1.124, 7.03, 23.43], [1.119, 5.817, 18.342], [2.281, 1.597, 19.64], [8.044, 3.747, 19.45], [6.382, 0.489, 23.808], [4.625, 3.241, 22.041], [2.874, 5.738, 23.796], [9.878, 9.617, 22.337], [8.121, 5.773, 21.853], [2.874, 4.36, 22.331], [8.123, 3.246, 22.046], [1.117, 5.771, 21.85], [4.728, 0.548, 18.774], [3.075, 4.218, 20.275], [5.906, 6.999, 19.539], [9.216, 1.364, 16.827], [3.412, 7.08, 19.551], [2.875, 8.178, 23.862], [2.962, 9.558, 20.235], [4.14, 1.979, 20.04], [9.905, 10.044, 20.274], [6.376, 5.738, 23.809], [9.169, 10.19, 15.559], [6.375, 8.179, 23.867], [2.531, 7.152, 17.685], [6.381, 9.613, 22.339], [8.133, 0.522, 21.855], [1.236, 10.357, 19.513], [7.577, 7.118, 18.386], [6.374, 4.364, 22.336], [10.237, 8.286, 14.221], [9.873, 2.931, 23.863], [2.875, 0.488, 23.804], [8.127, 7.027, 23.437], [2.874, 2.929, 23.861], [7.76, 5.114, 18.05], [9.092, 7.321, 19.596], [1.127, 8.497, 22.039], [9.872, 5.739, 23.806], [2.878, 9.613, 22.336], [8.589, 9.094, 14.116], [1.908, 7.174, 15.806], [5.139, 7.02, 12.871], [1.866, 2.666, 14.362], [4.55, 4.836, 15.847], [6.129, 1.67, 13.804], [7.408, 2.141, 16.48], [9.463, 4.798, 11.6], [4.018, 5.649, 17.46], [5.312, 0.197, 16.129], [1.224, 3.355, 18.224], [10.363, 2.615, 16.013], [5.004, 8.235, 15.193], [2.216, 2.71, 10.751], [8.754, 5.235, 15.269], [0.662, 4.958, 14.971], [7.906, 10.195, 12.837], [9.786, 3.066, 11.242]]}, "structure_after_r2SCAN": {"cell_angstrom": [10.5, 10.5, 29.0], "elements": "O O Si O O O O Si Si O O Si O O O Si O O Si Si Si O O Si O O O Si O O Si Si O O O O O Si Si O O O Si Si O O Si O O Si O O O O O O O O O Si O Si Si O O O O Si Si O O Si O Hf O Hf O Hf Hf O O Hf Hf O O O O Hf O O O O O O O Hf O Hf O Hf O Hf O O Hf O O Hf O O O Hf O Hf O O O O O Hf O O O Hf O O O O Hf Hf O Hf Hf Hf O O O Hf O O O O O Hf Ga O O Ba Ga Ba O O O O Ba O O Ga Ba O O Ga", "tags": "011101000101001110010010000011001100010010101110111010100001101011110111112211121121222211222112111112122111222222221111121112121221121222211222111111111111111111", "positions_angstrom": [[2.293, 9.936, 7.109], [7.589, 0.398, 10.142], [4.563, 7.37, 11.278], [5.987, 5.598, 14.911], [10.026, 10.475, 7.314], [0.263, 6.417, 9.758], [7.614, 9.796, 6.005], [3.198, 8.731, 6.515], [0.568, 2.601, 8.582], [2.36, 0.526, 10.949], [9.346, 1.275, 5.217], [3.859, 10.429, 11.495], [1.461, 1.271, 8.59], [9.196, 4.045, 5.349], [3.198, 4.922, 14.333], [6.595, 6.262, 9.659], [1.553, 3.645, 9.304], [6.15, 9.936, 8.161], [1.002, 10.329, 8.009], [5.903, 7.026, 14.109], [3.392, 6.002, 7.391], [3.493, 7.612, 7.667], [0.975, 2.729, 12.001], [0.441, 7.893, 5.714], [5.853, 1.203, 6.199], [0.282, 7.858, 7.356], [1.754, 5.787, 7.457], [6.083, 5.442, 6.656], [8.15, 6.407, 9.989], [4.98, 0.408, 10.421], [0.398, 6.431, 8.166], [9.341, 2.633, 6.138], [5.871, 4.919, 10.24], [3.86, 3.448, 10.828], [2.081, 8.043, 5.442], [0.166, 2.857, 7.04], [4.703, 9.292, 6.033], [4.247, 4.772, 9.98], [6.062, 10.117, 6.544], [10.09, 9.16, 5.133], [6.17, 8.458, 17.367], [6.029, 2.026, 8.66], [5.083, 9.004, 16.285], [9.2, 10.286, 5.909], [0.959, 9.415, 9.38], [9.747, 2.532, 9.513], [1.001, 10.045, 10.861], [9.614, 5.577, 7.571], [10.089, 0.248, 11.146], [1.834, 5.81, 14.402], [8.474, 2.078, 12.051], [6.267, 6.156, 8.099], [3.645, 6.182, 10.624], [4.55, 5.86, 6.19], [4.032, 0.628, 12.903], [10.116, 6.56, 5.202], [7.469, 5.895, 5.883], [5.995, 3.833, 6.66], [8.076, 2.392, 7.118], [6.187, 0.553, 9.356], [3.825, 8.803, 11.423], [9.087, 5.544, 5.994], [8.529, 0.565, 11.444], [3.85, 4.76, 8.361], [1.23, 9.037, 12.095], [9.714, 7.405, 11.898], [5.85, 7.56, 10.298], [0.5, 7.797, 12.82], [6.465, 2.39, 7.142], [7.434, 7.514, 13.957], [1.569, 6.618, 12.999], [9.519, 6.202, 10.808], [6.245, 4.177, 19.976], [8.024, 0.137, 19.403], [4.565, 0.338, 21.56], [8.057, 1.6, 23.139], [0.509, 0.083, 17.235], [0.232, 6.3, 19.665], [10.02, 8.776, 16.543], [6.303, 2.751, 23.568], [9.809, 4.432, 19.856], [4.706, 8.59, 19.149], [9.803, 4.186, 22.036], [9.225, 1.922, 18.559], [4.564, 5.588, 21.554], [9.81, 0.31, 23.513], [1.053, 0.344, 21.555], [4.559, 6.848, 23.136], [4.734, 2.856, 15.609], [4.544, 3.025, 18.3], [9.812, 8.001, 23.566], [8.06, 8.316, 21.752], [4.561, 8.315, 21.747], [6.444, 9.446, 19.938], [0.898, 8.209, 18.176], [4.557, 1.6, 23.139], [8.56, 9.738, 17.72], [4.522, 5.13, 19.23], [3.732, 8.665, 17.208], [5.587, 1.698, 17.114], [6.814, 1.77, 18.967], [1.054, 1.601, 23.137], [8.839, 7.217, 16.53], [1.054, 3.068, 21.746], [1.056, 6.851, 23.132], [1.056, 5.655, 18.061], [2.199, 1.383, 19.298], [7.992, 3.556, 19.187], [6.313, 0.31, 23.51], [4.556, 3.062, 21.744], [2.806, 5.558, 23.498], [9.809, 9.438, 22.039], [8.052, 5.594, 21.555], [2.805, 4.181, 22.033], [8.054, 3.067, 21.748], [1.048, 5.591, 21.552], [4.673, 0.365, 18.514], [2.982, 4.047, 19.986], [5.845, 6.785, 19.208], [9.149, 1.196, 16.571], [3.347, 6.889, 19.282], [2.807, 7.998, 23.564], [2.885, 9.369, 19.931], [4.041, 1.759, 19.76], [9.864, 9.857, 19.978], [6.307, 5.558, 23.512], [8.986, 10.105, 15.262], [6.307, 8.0, 23.569], [2.482, 6.977, 17.421], [6.312, 9.434, 22.041], [8.065, 0.343, 21.557], [1.162, 10.138, 19.146], [7.562, 6.96, 18.105], [6.305, 4.185, 22.038], [10.278, 8.256, 14.222], [9.804, 2.752, 23.566], [2.807, 0.309, 23.506], [8.058, 6.848, 23.14], [2.806, 2.75, 23.564], [7.747, 4.934, 17.797], [9.031, 7.141, 19.359], [1.059, 8.318, 21.742], [9.803, 5.56, 23.508], [2.81, 9.434, 22.039], [8.533, 8.948, 13.854], [1.922, 6.984, 15.538], [5.119, 6.864, 12.712], [1.931, 2.42, 14.265], [4.521, 4.68, 15.58], [6.174, 1.582, 13.635], [7.368, 2.05, 16.207], [9.477, 4.84, 11.637], [3.946, 5.456, 17.184], [5.286, 0.055, 15.899], [1.144, 3.196, 17.991], [10.272, 2.501, 15.791], [5.026, 8.105, 14.955], [2.235, 2.715, 10.708], [8.753, 4.881, 15.11], [0.668, 4.779, 14.708], [7.919, 10.092, 12.596], [9.813, 3.107, 11.236]]}, "run_times": ["melt and quench of 2 cells with the learned potential PET-MAD, 64 runs (162 atoms): 2,363 to 5,085 s each on 4 vCPUs (AMD EPYC, Intel Xeon).", "r²SCAN relaxation, 128 runs (162 atoms): 105 to 721 s each on 16 vCPUs (AMD EPYC, Intel Xeon).", "HSE06 single point, 4 runs (162 atoms): 420 to 1,134 s each on 16 vCPUs (AMD EPYC, Intel Xeon)."]}